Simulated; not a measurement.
{"material": "amorphous Si₆₅Al₂₁B₁₄ oxide", "nominal_atomic_percent": {"Al": 7.43, "B": 4.96, "O": 64.6, "Si": 23.01}, "how_its_cells_were_made": "The learned potential PET-MAD-S 1.6 cooled 6 melts of about 98 atoms (starting temperature 3900 to 4500 K) at 110 to 120 K/ps, with its pressure corrected to DFT's, to 45% of their starting temperature, and then to 300 K in a few ps. VASP, in r²SCAN+rVV10 without spin, then relaxed each glass's atoms and volume at 0 K. Springs kept the hot anions from pairing. So fast a quench leaves more disorder than a real glass has, and the composition may really crystallise or unmix.", "cell": "Number 4 of 6. One cell's values scatter about the glass's.", "atoms_in_the_cell": {"Al": 7, "B": 5, "O": 62, "Si": 22}, "structure": {"method": "A learned potential's quench, last relaxed in r²SCAN+rVV10 by our DFT code.", "cubic_cell_side_angstrom": 11.033, "positions_angstrom": {"Al": [[1.26, 5.86, 4.36], [7.99, 7.33, 2.57], [2.4, 3.78, 9.18], [4.09, 6.55, 10.67], [3.35, 7.27, 5.34], [10.83, 2.77, 4.59], [5.53, 7.35, 7.0]], "B": [[0.26, 0.33, 0.6], [9.21, 6.46, 4.56], [9.64, 6.4, 0.56], [4.2, 2.47, 6.58], [2.86, 6.62, 2.29]], "O": [[5.58, 5.71, 0.11], [4.84, 3.03, 0.28], [8.5, 7.24, 8.16], [9.1, 6.1, 5.87], [7.72, 1.27, 2.95], [0.53, 1.3, 4.12], [9.26, 2.17, 1.0], [2.97, 1.21, 3.21], [0.98, 4.11, 5.07], [1.88, 10.05, 3.91], [7.19, 3.68, 4.62], [1.76, 8.31, 8.7], [3.78, 7.98, 7.0], [1.06, 4.51, 9.99], [8.37, 9.64, 9.26], [1.61, 7.67, 4.92], [8.71, 7.82, 4.22], [3.16, 2.74, 5.7], [5.46, 0.23, 3.89], [10.5, 9.47, 4.65], [2.84, 2.06, 9.11], [0.37, 1.54, 10.96], [10.05, 5.32, 1.32], [7.87, 10.14, 4.25], [1.84, 5.88, 2.73], [3.72, 7.19, 3.37], [3.2, 6.9, 1.04], [6.34, 7.69, 2.75], [6.4, 8.69, 7.62], [10.84, 7.67, 7.13], [7.57, 3.55, 7.15], [2.83, 5.57, 5.38], [10.42, 10.38, 0.09], [4.99, 3.54, 6.85], [8.7, 9.31, 6.59], [5.11, 2.7, 3.23], [1.29, 9.69, 6.5], [6.15, 3.83, 9.24], [5.23, 7.2, 5.2], [3.41, 10.31, 8.53], [10.13, 3.54, 3.21], [10.79, 10.02, 8.55], [8.89, 7.39, 1.12], [10.55, 6.12, 3.94], [4.69, 0.71, 1.41], [7.23, 3.63, 1.99], [5.03, 0.81, 9.77], [9.3, 1.05, 9.52], [6.02, 5.8, 7.49], [5.52, 5.25, 3.34], [10.32, 5.24, 8.03], [3.72, 4.87, 9.82], [9.52, 2.64, 5.69], [10.05, 6.3, 10.3], [9.71, 3.6, 9.93], [4.36, 1.25, 7.16], [7.25, 1.31, 5.58], [2.12, 4.28, 7.55], [6.93, 1.48, 0.4], [8.41, 5.74, 3.42], [0.95, 0.1, 1.74], [4.2, 7.85, 9.53]], "Si": [[5.32, 6.82, 3.59], [1.54, 0.47, 3.22], [3.33, 8.69, 8.49], [7.79, 2.14, 1.59], [1.03, 9.23, 4.98], [6.27, 3.82, 3.31], [9.68, 6.53, 7.33], [7.04, 0.5, 4.19], [10.61, 4.91, 9.6], [2.34, 4.11, 6.02], [6.21, 4.22, 7.67], [5.34, 1.49, 0.15], [9.69, 10.51, 9.64], [7.94, 2.79, 5.76], [5.18, 4.33, 10.43], [4.54, 1.2, 2.95], [7.95, 8.76, 7.96], [8.95, 9.27, 5.02], [9.93, 2.15, 10.56], [0.6, 8.93, 7.77], [9.82, 5.01, 2.85], [3.84, 0.86, 8.66]]}}, "density": {"method": "The volume that VASP's r²SCAN+rVV10 gave after the learned potential's quench.", "known_error": "It was 4% from the measured density (root mean square) in 45 oxide glasses and dense films.", "g_per_cm3": 2.29}, "thermal_conductivity": {"method": "Calculated by the harmonic theory of Allen and Feldman, in r²SCAN+rVV10 without spin, by our plane-wave PAW DFT code. That relaxed the cell's atoms again at its volume, to 0.003 eV/Å, and found its force constants by perturbation theory, at 500 eV and Γ. They were interpolated to 4×4×4 wavevectors, with the long-ranged forces of the Born charges. A mode's diffusivity sums its couplings to the others by the heat flux, and we gave that sum's delta function a Gaussian's standard deviation of 1.6 meV, which is four spacings of the lower half of the modes. The modes have Bose–Einstein statistics, and the structure is frozen at every temperature. Anharmonicity, the long free paths of sound waves, any electrons' heat and a film's interfaces are left out.", "known_error": "It usually reads low, and it failed its check on films. For about 55 bulk oxide glasses at room temperature, it gave a median 0.8 of the measured value, and 0.65 to 1.1 for eight in ten. About a quarter of those were measured as diffusivities, which we multiplied by our own heat capacities. For 19 oxide and nitride films the median was 0.8 too, but that range was 0.5 to 1.6, and it predicted the changes between one laboratory's films no better than assuming none. In–Zn and In–Ga–Zn oxides read 0.45 to 0.75, and no oxide of Hf or Zr could be checked. Other temperatures are nearly unchecked, and the cold values can be much lower still, as Si₃N₄'s was at 100 K.", "at_300_k_w_per_m_k": 0.833, "along_x_y_and_z_at_300_k_w_per_m_k": [0.775, 0.834, 0.89], "by_temperature_w_per_m_k": {"100 K": 0.406, "150 K": 0.57, "200 K": 0.685, "250 K": 0.769, "300 K": 0.833, "400 K": 0.92, "500 K": 0.975, "600 K": 1.01}}, "dielectric_response": {"method": "Perturbation theory in r²SCAN+rVV10 by our DFT code, on a shifted 2×2×2 mesh, with the ions' part from the harmonic modes at Γ. One soft mode can dominate that part in a cell.", "known_error": "These weren't themselves checked against measurements. In 356 oxide cells both constants were a median 2% above those of a method in VASP, whose static constant erred by about 25% against measured oxides. That one was 1.6 to 1.8 times too high for five of nine films with much La or Zr, and only 0.4 to 0.6 of the four highest measured constants, those of Nb₂O₅, SrTa₂O₆, LaLuO₃ and a bismuth borate.", "electronic_dielectric_constant": 2.22, "static_dielectric_constant": 4.1, "mean_born_charges_e": {"Al": 2.67, "B": 2.17, "O": -1.6, "Si": 3.17}}, "run_times": ["r²SCAN+rVV10 relaxation, perturbation theory with a field and Allen–Feldman sums in our DFT code (96 atoms): 328 s on 16 vCPUs (AMD EPYC)."]}